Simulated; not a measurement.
{"formula": "Pt2Ag5Au5", "space_group": "C2/m", "property": "orbital make-up of the electronic states", "method": {"name": "r²SCAN, with Löwdin's projections of the states", "program": "our DFT code", "known_error": "In our tests on 61 crystals, our DFT code and VASP agreed within 0.05 eV on a centre and 1 point on a share nine times in ten, but another choice of orbitals often changes a share by 10 to 60% of itself, and typically moves a centre by 0.1 eV, or by 0.3 for an early metal's d and 0.7 for a metal's p."}, "notes": ["Our DFT code projects the states on free atoms' orbitals, made orthogonal by Löwdin's method, and our own script averages over energy, so counts and shares are approximate.", "A shell's centre is the mean energy of the middle 80% of its filled states, over all its element's atoms, and its marks are the means around their 10% and 90% points. Its count includes its share of the bonds, so a formally empty shell has one too.", "Energies are from the Fermi level, and states are counted down to −12 eV. A shell may have gaps between its marks, so its centre is a mean and needn't be a level. Weight in a distant band can pull a mark far out, and the centre too.", "Densities of states are of both spins, and are converged to about 5%, except beside narrow peaks and in dips. Those at the Fermi level are averaged over about 0.1 eV, so beside a steep edge they take in its tail.", "These states are calculated without spin–orbit coupling, which would split Au 5d and Pt 5d."], "caution": "Some of these results are doubtful; see the notes after them.", "structure": {"cell": {"a": 12.041, "b": 4.151, "c": 9.042, "beta": 115.77}, "sites": [["Pt", "4i", 0.4162, 0, 0.7477], ["Ag", "2a", 0, 0, 0], ["Ag", "4i", 0.0822, 0, 0.75], ["Ag", "4i", 0.1675, 0, 0.4997], ["Au", "2d", 0, 0.5, 0.5], ["Au", "4i", 0.2478, 0, 0.2491], ["Au", "4i", 0.3368, 0, 0.0006]], "relaxed_in": "r²SCAN", "starting_structure": "a calculated one from the Alexandria database"}, "values": {"filled_shells": {"Pt 5d": {"electrons_per_atom": 9.3, "centre_eV": -2.29, "lower_mark_eV": -5.2, "upper_mark_eV": -1.0}, "Ag 4d": {"electrons_per_atom": 9.9, "centre_eV": -4.48, "lower_mark_eV": -6.1, "upper_mark_eV": -2.6}, "Au 5d": {"electrons_per_atom": 9.8, "centre_eV": -4.22, "lower_mark_eV": -6.1, "upper_mark_eV": -2.1}}, "states_at_the_fermi_level_per_eV_per_atom": 0.25, "mean_states_per_eV_per_atom_in_ranges_from_the_fermi_level": {"−1.5 to 0 eV": 0.69, "−0.3 to 0 eV": 0.25, "0 to 0.3 eV": 0.24, "0 to 1.5 eV": 0.26}, "shares_at_the_fermi_level_percent": {"Pt 5d": 19, "Au 5d": 12, "Ag 4d": 8, "the rest": 61}, "states_at_the_fermi_level_per_eV_per_atom_of_its_element": {"Pt 5d": 0.28, "Ag 4d": 0.048, "Au 5d": 0.07}}, "ground_state": {"method": "r²SCAN", "program": "our DFT code", "energy_above_hull_meV_per_atom": 21, "magnetic_order": "none"}, "notes_on_the_results": {"notes": ["Within 1.5 eV of the Fermi level the density of states, per eV and atom and averaged over about 0.1 eV, is highest (1.87) at the lower end of that range. Within 1.5 eV of the Fermi level it is lowest (0.23) at +0.05 eV.", "The rest of the states lies in shells that aren't named, such as most elements' outer s, or in no orbital, as between the atoms. At the Fermi level it is so large that the named shells are a poor description. Most metals' empty p shells aren't projected on, so their neighbours' counts and shares take in part of that weight."]}, "run_times": {"this_property": ["Our DFT code, r²SCAN single point with density of states (12 atoms, 10×10×10 k-mesh, 18×18×18 k-mesh for the density of states): 8.8 min on 16 vCPUs (Intel Xeon)."]}}